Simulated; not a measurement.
{"material": "amorphous SiO₂/largely crystalline HfO₂ with an oxide layer of 75% B and 25% Ce", "family": "dipole layers between amorphous silica and largely crystalline hafnia", "design": {"dopant": "B", "codopant": "Ce", "share": 25}, "added_cations_1e14_per_cm2": {"B": 5.44, "Ce": 1.81}, "method": "Learned potentials made this structure. NEP89 quenched the two films, and PET-MAD relaxed them, and then, with every mass set to 25 u, melted the middle of the stack at 5000 K, held it at 3200 K for 4.5 ps, cooled it to 1400 K in 9 ps and then to 100 K, and relaxed it. r²SCAN at 500 eV (PAW, Γ point, dipole correction) then relaxed it for up to 12 steps, towards 0.12 eV/Å. Atoms tagged 0 stayed where the potentials put them, and those tagged 2 moved as one body. The undoped stacks' and crystalline oxides' values were calculated beforehand in the DFT code, with the same PAW files. A threshold shift is the vacuum step of a blank, which is the same stack with a layer of HfO₂, less this stack's.", "check_against_measurements": "This method missed its check: for six elements, differences between mean shifts were 0.32 V off, where 0.25 was allowed and predicting no change gives 0.44. That supports a large change's direction, and not its size. The other quantities are unchecked. No measured shift was compared for B. No measured shift was compared for Ce.", "limits": "There is no silicon channel, gate metal or fixed charge, and the layer was put at the interface by hand. The potentials have no explicit long-range electrostatics. PET-MAD's energies favour large dipoles more than r²SCAN's do, so it probably exaggerates differences between layers. The slab's free faces can set its gap. The melt's height is fixed by an assumed volume for each oxide, which the added thickness mostly repeats.", "note": "This is one small glass. Its step scatters from glass to glass by 0.6 to 1.2 V, depending on the layer, so only the mean of many is a prediction. A state's shares are as the DFT code divides it among the atoms, and another division would give other shares.", "zero_of_the_shifts": "The blank only adds HfO₂ to HfO₂, which should shift nothing, yet its vacuum step lies 0.26 ± 0.05 V from that of the stack with no layer, for an unknown cause. So the zero of these shifts is unsure by about that much, and those from the blank were mostly more negative than the measured ones.", "threshold_shift_of_all_cells_V": {"mean": -0.508, "standard_error": 0.073, "cells": 122, "mean_from_the_stack_with_no_layer": -0.241}, "r2SCAN": {"vacuum_step_hafnia_less_silica_eV": -1.694, "slab_gap_eV": 1.187, "highest_filled_state_shares": {"O": 0.91, "Si": 0.02, "Hf": 0.0, "Ce": 0.06, "B": 0.0}, "lowest_empty_state_shares": {"O": 0.04, "Si": 0.0, "Hf": 0.0, "Ce": 0.96, "B": 0.0}, "threshold_shift_V": -0.23, "largest_force_left_eV_per_angstrom": 0.12, "dopants": {"B": {"effective_coordination_number": 2.94, "oxygen_bond_angstrom": 1.369, "share_of_its_oxygens_on_Si": 0.28, "share_of_its_oxygens_on_Hf": 0.72}, "Ce": {"effective_coordination_number": 5.25, "oxygen_bond_angstrom": 2.26, "share_of_its_oxygens_on_Si": 0.31, "share_of_its_oxygens_on_Hf": 0.77}}, "Si_O_Si_bridges": 41, "oxygens_on_one_Si": 14, "O_O_bonds": 0}, "structure_from_the_learned_potentials": {"cell_angstrom": [10.5, 10.5, 29.0], "elements": "O O O O O Si O Si O O O O Si O Si O Si O Si O O O O Si O Si Si Si O Si O O O Si O Si Si O Si Si O O Si O O Si O Si O O O O O O O Si Si O O O O Si O O O O O O Si O O Si O O O O Hf O Hf Hf Hf Hf O O O O O O O Hf O O O O O O Hf O Hf Hf O O O O O O Hf O O O O Hf O Hf O O O Hf O Hf O O O O Hf O O O O O Hf Hf Hf O O Hf Hf O O Hf O Hf Hf Hf O Ce B O O O O B O O B O B B B O O O O O Ce", "tags": "111010001010100110011111111010010001111111010010001100111010000001000010112111222221212221211121221211112122112121212222221122122212111112112112111111111111111111111", "positions_angstrom": [[4.874, 0.967, 10.829], [2.348, 7.734, 9.983], [5.157, 7.025, 10.273], [7.817, 4.798, 8.102], [0.701, 4.032, 11.988], [1.522, 1.25, 6.351], [5.402, 3.393, 7.845], [4.64, 0.647, 6.482], [4.171, 9.621, 15.438], [2.52, 8.545, 5.531], [4.2, 4.595, 9.928], [1.077, 5.396, 6.832], [4.853, 10.473, 9.522], [9.558, 6.74, 8.063], [8.636, 4.002, 6.946], [9.608, 0.998, 9.625], [1.206, 8.043, 11.077], [3.071, 0.876, 6.237], [10.462, 2.067, 8.704], [7.019, 8.101, 11.942], [8.954, 10.237, 12.1], [7.664, 7.033, 9.616], [2.581, 0.971, 15.892], [10.226, 5.245, 11.525], [1.128, 10.419, 17.754], [0.014, 6.657, 16.64], [3.922, 0.756, 14.997], [1.106, 8.886, 6.248], [9.293, 5.512, 12.829], [4.436, 5.568, 5.85], [0.708, 10.421, 5.788], [0.866, 2.929, 9.756], [4.964, 9.688, 5.848], [10.241, 6.297, 6.644], [1.336, 2.779, 5.745], [9.467, 6.599, 14.003], [4.904, 5.604, 11.021], [0.343, 9.326, 10.569], [4.132, 1.67, 12.076], [10.056, 0.194, 11.031], [1.807, 8.465, 12.534], [9.342, 4.962, 10.2], [2.011, 4.146, 6.378], [0.582, 1.272, 11.757], [1.316, 8.785, 7.875], [4.153, 4.334, 8.33], [2.868, 2.556, 11.637], [5.995, 3.208, 6.321], [0.04, 7.7, 5.866], [4.352, 5.691, 7.471], [0.467, 6.632, 11.226], [10.211, 7.996, 13.566], [7.597, 3.036, 6.215], [9.241, 5.176, 5.976], [3.266, 10.065, 9.539], [1.268, 2.673, 11.295], [6.526, 7.906, 10.403], [9.753, 3.099, 7.687], [4.19, 5.916, 12.465], [5.626, 4.54, 5.456], [3.855, 8.33, 7.77], [4.02, 8.399, 6.14], [4.667, 7.1, 5.404], [5.421, 1.825, 5.717], [1.115, 1.322, 7.896], [6.021, 9.354, 9.746], [2.792, 3.655, 7.731], [5.012, 0.698, 8.066], [2.661, 8.774, 8.792], [3.067, 4.83, 5.336], [5.447, 2.504, 12.762], [8.626, 5.834, 9.032], [7.199, 8.664, 17.439], [5.711, 0.263, 20.092], [2.195, 2.024, 23.663], [5.939, 8.847, 14.096], [4.086, 9.678, 19.556], [8.997, 3.369, 19.225], [7.445, 8.422, 23.236], [2.193, 5.835, 22.141], [0.444, 8.423, 23.238], [0.445, 3.171, 23.238], [7.445, 6.948, 21.848], [5.613, 5.555, 20.076], [0.444, 9.673, 21.654], [7.102, 0.837, 18.099], [0.445, 1.7, 21.848], [5.696, 7.276, 23.662], [0.445, 4.423, 21.655], [5.527, 1.995, 17.521], [9.192, 9.716, 23.609], [1.436, 7.496, 16.621], [1.364, 9.263, 14.696], [9.098, 8.223, 19.78], [9.194, 2.024, 23.662], [2.187, 3.075, 19.741], [3.945, 8.421, 23.239], [7.444, 1.699, 21.848], [7.896, 9.294, 13.584], [5.694, 5.835, 22.14], [6.615, 5.126, 17.375], [3.489, 8.494, 17.886], [5.828, 3.174, 19.24], [10.251, 5.888, 15.24], [2.194, 7.275, 23.664], [7.629, 6.559, 18.901], [5.693, 0.586, 22.137], [9.194, 7.274, 23.663], [4.109, 0.562, 18.071], [5.664, 8.362, 19.404], [3.942, 4.421, 21.657], [2.308, 6.846, 18.398], [7.444, 9.672, 21.652], [5.842, 7.083, 17.813], [3.942, 9.671, 21.655], [1.577, 8.164, 19.625], [2.192, 9.716, 23.612], [2.194, 0.586, 22.139], [0.445, 6.949, 21.849], [9.194, 0.587, 22.137], [5.694, 2.026, 23.663], [5.694, 4.467, 23.614], [9.185, 0.446, 19.996], [9.316, 7.648, 16.914], [7.444, 3.171, 23.238], [3.944, 1.699, 21.849], [9.161, 9.858, 17.827], [3.944, 6.948, 21.852], [7.442, 4.422, 21.655], [2.191, 4.466, 23.615], [0.246, 9.605, 19.493], [9.195, 5.836, 22.139], [7.307, 4.535, 19.461], [9.402, 5.793, 20.036], [5.213, 7.463, 15.86], [2.268, 9.444, 16.423], [4.01, 4.303, 19.474], [9.194, 4.465, 23.611], [2.193, 0.344, 19.956], [7.403, 9.691, 19.337], [5.695, 9.717, 23.611], [0.448, 4.171, 19.431], [2.312, 1.686, 18.253], [3.944, 3.171, 23.239], [6.602, 4.64, 15.019], [6.101, 6.178, 13.524], [8.534, 8.918, 16.797], [0.5, 5.628, 17.857], [8.484, 9.524, 15.498], [2.172, 5.517, 19.951], [5.128, 1.641, 15.546], [6.323, 1.732, 13.336], [6.354, 5.15, 11.653], [7.144, 0.872, 13.685], [0.996, 8.583, 13.617], [7.271, 3.007, 16.694], [8.762, 6.934, 19.53], [5.17, 8.64, 15.163], [6.85, 4.289, 16.292], [3.764, 3.093, 17.765], [3.726, 0.771, 13.379], [0.532, 2.676, 17.877], [8.0, 7.187, 14.283], [4.051, 5.883, 18.124], [9.06, 1.636, 17.69]]}, "structure_after_r2SCAN": {"cell_angstrom": [10.5, 10.5, 29.0], "elements": "O O O O O Si O Si O O O O Si O Si O Si O Si O O O O Si O Si Si Si O Si O O O Si O Si Si O Si Si O O Si O O Si O Si O O O O O O O Si Si O O O O Si O O O O O O Si O O Si O O O O Hf O Hf Hf Hf Hf O O O O O O O Hf O O O O O O Hf O Hf Hf O O O O O O Hf O O O O Hf O Hf O O O Hf O Hf O O O O Hf O O O O O Hf Hf Hf O O Hf Hf O O Hf O Hf Hf Hf O Ce B O O O O B O O B O B B B O O O O O Ce", "tags": "111010001010100110011111111010010001111111010010001100111010000001000010112111222221212221211121221211112122112121212222221122122212111112112112111111111111111111111", "positions_angstrom": [[4.859, 1.028, 10.773], [2.316, 7.767, 10.004], [5.113, 7.046, 10.112], [7.817, 4.798, 8.102], [0.579, 4.025, 12.022], [1.522, 1.25, 6.351], [5.402, 3.393, 7.845], [4.64, 0.647, 6.482], [3.857, 9.869, 15.307], [2.52, 8.545, 5.531], [4.158, 4.596, 9.918], [1.077, 5.396, 6.832], [4.839, 10.489, 9.502], [9.558, 6.74, 8.063], [8.636, 4.002, 6.946], [9.576, 1.008, 9.588], [1.136, 8.043, 11.065], [3.071, 0.876, 6.237], [10.462, 2.067, 8.704], [6.84, 8.194, 11.872], [8.8, 10.344, 12.01], [7.664, 7.034, 9.634], [2.21, 1.228, 15.584], [10.15, 5.258, 11.523], [0.667, 10.733, 17.551], [-0.477, 6.978, 16.556], [3.633, 0.99, 14.844], [1.106, 8.886, 6.248], [9.171, 5.584, 12.771], [4.436, 5.568, 5.85], [0.708, 10.421, 5.788], [0.809, 2.972, 9.746], [4.964, 9.688, 5.848], [10.241, 6.297, 6.644], [1.336, 2.779, 5.745], [9.191, 6.753, 13.859], [4.765, 5.703, 10.953], [0.251, 9.326, 10.59], [4.058, 1.79, 11.94], [9.98, 0.221, 10.998], [1.657, 8.434, 12.562], [9.293, 4.934, 10.196], [2.011, 4.146, 6.378], [0.525, 1.283, 11.731], [1.316, 8.785, 7.875], [4.153, 4.334, 8.33], [2.791, 2.655, 11.504], [5.995, 3.208, 6.321], [0.04, 7.7, 5.866], [4.352, 5.691, 7.471], [0.415, 6.617, 11.177], [9.941, 8.146, 13.42], [7.597, 3.036, 6.215], [9.241, 5.176, 5.976], [3.258, 10.068, 9.542], [1.176, 2.704, 11.282], [6.473, 7.921, 10.318], [9.753, 3.099, 7.687], [3.91, 6.107, 12.278], [5.626, 4.54, 5.456], [3.855, 8.33, 7.77], [4.02, 8.399, 6.14], [4.667, 7.1, 5.404], [5.421, 1.825, 5.717], [1.115, 1.322, 7.896], [6.013, 9.38, 9.676], [2.792, 3.655, 7.731], [5.012, 0.698, 8.066], [2.661, 8.774, 8.792], [3.067, 4.83, 5.336], [5.315, 2.703, 12.615], [8.626, 5.834, 9.032], [6.661, 8.968, 17.294], [5.112, 0.619, 19.86], [1.636, 2.378, 23.466], [5.637, 9.078, 13.944], [3.482, 9.926, 19.374], [8.458, 3.681, 19.092], [6.886, 8.775, 23.039], [1.634, 6.189, 21.944], [-0.115, 8.776, 23.042], [-0.114, 3.525, 23.041], [6.886, 7.302, 21.651], [5.042, 5.905, 19.864], [-0.115, 10.027, 21.457], [6.62, 1.095, 17.965], [-0.114, 2.054, 21.652], [5.136, 7.63, 23.465], [-0.114, 4.777, 21.459], [4.984, 2.201, 17.488], [8.633, 10.069, 23.413], [0.863, 7.931, 16.601], [1.022, 9.502, 14.544], [8.624, 8.534, 19.633], [8.634, 2.378, 23.465], [1.636, 3.443, 19.565], [3.386, 8.775, 23.042], [6.884, 2.052, 21.651], [7.64, 9.432, 13.438], [5.134, 6.189, 21.943], [6.064, 5.466, 17.254], [3.148, 8.679, 17.651], [5.28, 3.495, 19.13], [9.918, 6.15, 15.181], [1.635, 7.628, 23.468], [7.04, 6.93, 18.811], [5.134, 0.94, 21.941], [8.635, 7.628, 23.467], [3.48, 0.77, 17.848], [5.123, 8.695, 19.298], [3.383, 4.775, 21.46], [1.821, 7.173, 18.267], [6.885, 10.026, 21.456], [5.246, 7.413, 17.691], [3.383, 10.025, 21.458], [1.357, 8.668, 19.484], [1.633, 10.07, 23.416], [1.634, 0.94, 21.942], [-0.115, 7.303, 21.652], [8.635, 0.94, 21.94], [5.135, 2.379, 23.466], [5.134, 4.821, 23.418], [8.715, 0.787, 19.79], [8.741, 7.836, 16.867], [6.885, 3.524, 23.042], [3.385, 2.053, 21.652], [8.677, 10.114, 17.677], [3.385, 7.301, 21.655], [6.883, 4.776, 21.458], [1.632, 4.82, 23.418], [-0.237, 9.929, 19.301], [8.635, 6.189, 21.943], [6.757, 4.87, 19.274], [8.864, 6.112, 19.827], [4.818, 7.687, 15.656], [1.895, 9.783, 16.265], [3.466, 4.601, 19.304], [8.634, 4.818, 23.415], [1.613, 0.756, 19.791], [6.856, 9.965, 19.189], [5.136, 10.07, 23.415], [-0.105, 4.509, 19.286], [1.75, 2.015, 18.105], [3.385, 3.524, 23.043], [6.184, 4.846, 14.94], [5.715, 6.442, 13.498], [8.033, 9.155, 16.685], [0.041, 5.946, 17.744], [8.08, 9.674, 15.366], [1.623, 5.885, 19.808], [4.784, 1.882, 15.494], [6.216, 1.952, 13.162], [6.152, 5.305, 11.727], [7.003, 1.087, 13.562], [0.738, 8.704, 13.525], [6.763, 3.319, 16.733], [8.224, 7.267, 19.35], [4.828, 8.886, 14.989], [6.343, 4.568, 16.233], [3.255, 3.333, 17.633], [3.62, 0.916, 13.229], [-0.029, 2.982, 17.724], [7.719, 7.311, 14.136], [3.469, 6.114, 17.91], [8.522, 1.954, 17.596]]}, "run_times": ["melt and quench of 2 cells with the learned potential PET-MAD, 64 runs (165 atoms): 2,127 to 4,550 s each on 4 vCPUs (AMD EPYC, Intel Xeon).", "r²SCAN relaxation, 126 runs (165 atoms): 375 to 9,217 s each on 16 vCPUs (AMD EPYC, Intel Xeon).", "HSE06 single point, 3 runs (165 atoms): 893 to 955 s each on 16 vCPUs (Intel Xeon).", "r²SCAN relaxation, with no result as it passed its time limit: 21,604 s on 16 vCPUs (Intel Xeon)."]}